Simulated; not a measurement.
{"material": "amorphous SiO₂/largely crystalline HfO₂ with an oxide layer of 50% Ga and 50% Po", "family": "dipole layers between amorphous silica and largely crystalline hafnia", "design": {"dopant": "Ga", "codopant": "Po", "share": 50}, "added_cations_1e14_per_cm2": {"Ga": 3.63, "Po": 3.63}, "method": "Learned potentials made this structure. NEP89 quenched the two films, and PET-MAD relaxed them, and then, with every mass set to 25 u, melted the middle of the stack at 5000 K, held it at 3200 K for 4.5 ps, cooled it to 1400 K in 9 ps and then to 100 K, and relaxed it. r²SCAN at 500 eV (PAW, Γ point, dipole correction) then relaxed it for up to 12 steps, towards 0.12 eV/Å. Atoms tagged 0 stayed where the potentials put them, and those tagged 2 moved as one body. The undoped stacks' and crystalline oxides' values were calculated beforehand in the DFT code, with the same PAW files. A threshold shift is the vacuum step of a blank, which is the same stack with a layer of HfO₂, less this stack's.", "check_against_measurements": "This method missed its check: for six elements, differences between mean shifts were 0.32 V off, where 0.25 was allowed and predicting no change gives 0.44. That supports a large change's direction, and not its size. The other quantities are unchecked. No measured shift was compared for Ga. No measured shift was compared for Po.", "limits": "There is no silicon channel, gate metal or fixed charge, and the layer was put at the interface by hand. The potentials have no explicit long-range electrostatics. PET-MAD's energies favour large dipoles more than r²SCAN's do, so it probably exaggerates differences between layers. The slab's free faces can set its gap. The melt's height is fixed by an assumed volume for each oxide, which the added thickness mostly repeats.", "note": "This is one small glass. Its step scatters from glass to glass by 0.6 to 1.2 V, depending on the layer, so only the mean of many is a prediction. A state's shares are as the DFT code divides it among the atoms, and another division would give other shares.", "zero_of_the_shifts": "The blank only adds HfO₂ to HfO₂, which should shift nothing, yet its vacuum step lies 0.26 ± 0.05 V from that of the stack with no layer, for an unknown cause. So the zero of these shifts is unsure by about that much, and those from the blank were mostly more negative than the measured ones.", "threshold_shift_of_all_cells_V": {"mean": -0.516, "standard_error": 0.066, "cells": 127, "mean_from_the_stack_with_no_layer": -0.252}, "r2SCAN": {"vacuum_step_hafnia_less_silica_eV": -0.638, "slab_gap_eV": 2.635, "highest_filled_state_shares": {"Si": 0.0, "O": 0.93, "Hf": 0.06, "Ga": 0.01, "Po": 0.0}, "lowest_empty_state_shares": {"Si": 0.0, "O": 0.43, "Hf": 0.04, "Ga": 0.01, "Po": 0.53}, "threshold_shift_V": -0.213, "largest_force_left_eV_per_angstrom": 0.425, "dopants": {"Ga": {"effective_coordination_number": 4.65, "oxygen_bond_angstrom": 1.904, "share_of_its_oxygens_on_Si": 0.11, "share_of_its_oxygens_on_Hf": 0.84}, "Po": {"effective_coordination_number": 3.84, "oxygen_bond_angstrom": 2.085, "share_of_its_oxygens_on_Si": 0.06, "share_of_its_oxygens_on_Hf": 0.81}}, "Si_O_Si_bridges": 48, "oxygens_on_one_Si": 1, "O_O_bonds": 0}, "structure_from_the_learned_potentials": {"cell_angstrom": [10.5, 10.5, 29.0], "elements": "Si O Si O O O O O O Si O O O O Si Si O Si O Si O O O O Si O Si Si O O Si O O Si Si Si O O O Si O Si O O O Si Si Si Si O O O O O O O O O O O Si Si O O Si O O Si O O O O O O O Hf Hf O O Hf O O O Hf O O Hf O Hf O O Hf O Hf O O Hf Hf O O Hf O O Hf O O O O Hf Hf Hf O O O O O Hf O Hf O O O O O O O O Hf Hf O O O Hf Hf Hf O O O O O O Hf Hf O O O O Ga O O O Po Ga O O Po O O O O Po Ga Ga O O Po", "tags": "0001010000110101000111100111100111110110010100100001100100011101111000111121211111212121212121111122121121212222111221222221121112212212122212221111111111111111111111", "positions_angstrom": [[9.522, 5.212, 6.364], [1.116, 10.161, 7.574], [8.882, 2.516, 6.357], [1.56, 9.885, 11.673], [2.77, 6.05, 5.532], [8.186, 3.011, 12.326], [8.828, 3.955, 5.58], [6.67, 3.954, 8.93], [2.35, 8.626, 5.649], [1.227, 9.735, 5.985], [0.495, 7.486, 12.366], [8.41, 8.04, 12.479], [7.623, 1.512, 6.09], [4.577, 8.335, 9.962], [9.323, 7.994, 6.304], [3.39, 4.425, 9.106], [2.025, 3.406, 5.269], [4.542, 7.228, 8.815], [2.175, 1.933, 7.32], [2.727, 0.391, 11.078], [8.601, 1.245, 10.389], [0.781, 1.863, 9.481], [2.373, 1.902, 11.539], [5.944, 7.46, 7.996], [6.15, 8.318, 6.616], [4.115, 10.308, 11.646], [9.49, 7.009, 11.91], [10.292, 8.041, 9.351], [2.798, 0.304, 9.457], [8.635, 5.38, 7.732], [1.447, 2.0, 5.862], [7.368, 9.472, 10.626], [6.201, 2.101, 10.867], [7.246, 9.196, 12.328], [9.276, 4.045, 11.679], [1.352, 2.852, 10.665], [1.71, 0.561, 5.142], [4.277, 3.115, 9.429], [5.771, 8.464, 12.352], [3.375, 7.465, 6.1], [9.518, 6.581, 5.521], [7.601, 1.677, 11.588], [7.717, 8.217, 6.196], [4.244, 5.764, 9.468], [3.365, 7.484, 7.725], [2.111, 4.739, 6.245], [1.623, 8.244, 11.494], [8.258, 4.146, 8.707], [6.875, 0.624, 7.256], [3.033, 4.495, 7.541], [9.944, 7.774, 7.81], [7.182, 9.275, 14.213], [0.237, 3.348, 11.718], [5.924, 9.937, 6.708], [8.842, 2.826, 7.955], [9.864, 9.553, 9.738], [4.935, 7.755, 5.645], [0.576, 4.932, 6.744], [10.242, 9.147, 5.615], [1.334, 7.909, 9.909], [8.428, 10.278, 9.696], [5.805, 2.654, 9.381], [5.98, 1.523, 8.249], [9.443, 7.015, 10.282], [4.438, 8.711, 11.514], [8.948, 4.294, 10.131], [7.5, 0.415, 12.644], [1.67, 0.915, 8.472], [10.326, 1.927, 5.985], [8.086, 10.448, 8.101], [2.07, 4.172, 10.032], [3.12, 7.859, 12.015], [2.101, 5.328, 15.986], [5.515, 5.8, 14.362], [1.478, 4.632, 23.854], [10.035, 8.756, 16.502], [8.483, 6.077, 22.324], [8.478, 1.119, 20.206], [10.083, 9.459, 14.52], [10.415, 7.631, 19.745], [10.352, 6.062, 18.373], [1.503, 1.152, 20.135], [6.726, 2.241, 21.848], [10.299, 2.326, 19.723], [1.472, 2.189, 23.791], [3.895, 3.131, 14.716], [3.227, 3.484, 23.43], [1.65, 6.356, 20.13], [6.728, 3.491, 23.434], [7.148, 9.346, 19.051], [4.981, 9.883, 23.85], [3.069, 2.493, 19.741], [10.225, 7.484, 21.833], [3.126, 7.962, 19.72], [9.497, 1.539, 17.977], [1.442, 8.852, 19.988], [9.936, 2.66, 16.404], [5.3, 10.215, 18.585], [6.731, 10.211, 22.037], [8.484, 9.889, 23.848], [8.411, 5.211, 18.216], [3.231, 4.955, 22.038], [4.913, 3.514, 19.97], [6.629, 7.599, 19.778], [10.228, 10.21, 22.027], [3.04, 4.259, 18.447], [3.226, 2.234, 21.842], [4.946, 8.817, 20.02], [4.981, 0.826, 22.328], [10.231, 8.738, 23.416], [1.479, 0.823, 22.316], [10.22, 2.238, 21.836], [8.644, 7.283, 16.287], [6.716, 4.013, 18.378], [0.777, 3.416, 17.749], [8.479, 2.196, 23.8], [4.981, 6.074, 22.327], [8.446, 6.637, 20.104], [3.232, 8.736, 23.42], [6.741, 7.489, 21.842], [3.235, 7.483, 21.838], [3.233, 10.207, 22.03], [4.975, 4.635, 23.858], [8.763, 4.218, 16.528], [1.383, 7.975, 16.593], [1.481, 7.441, 23.786], [4.936, 1.055, 20.129], [2.756, 3.446, 16.441], [4.98, 5.031, 18.626], [8.491, 7.445, 23.799], [6.73, 4.962, 22.045], [3.207, 1.757, 17.697], [8.479, 0.83, 22.322], [1.48, 6.069, 22.32], [6.76, 2.482, 19.698], [4.974, 2.192, 23.804], [9.718, 9.05, 18.491], [4.986, 7.442, 23.797], [8.48, 4.64, 23.855], [10.23, 4.956, 22.034], [3.603, 6.787, 18.014], [6.736, 8.739, 23.426], [10.226, 3.485, 23.426], [1.482, 9.883, 23.841], [2.899, 10.417, 15.227], [0.695, 0.212, 16.492], [4.993, 6.306, 20.211], [8.469, 0.023, 14.72], [9.239, 5.482, 12.426], [1.355, 3.64, 20.232], [9.351, 1.607, 14.739], [3.064, 7.056, 16.071], [1.286, 4.93, 18.896], [5.593, 9.048, 16.798], [6.676, 1.208, 18.158], [1.114, 0.581, 14.422], [8.831, 3.778, 19.611], [6.637, 6.474, 18.058], [4.717, 4.471, 16.654], [1.271, 2.56, 15.337], [6.72, 7.802, 15.698], [8.368, 0.088, 18.355], [2.489, 0.129, 17.054], [8.344, 10.002, 16.508], [3.358, 9.554, 18.209], [5.716, 3.961, 14.958]]}, "structure_after_r2SCAN": {"cell_angstrom": [10.5, 10.5, 29.0], "elements": "Si O Si O O O O O O Si O O O O Si Si O Si O Si O O O O Si O Si Si O O Si O O Si Si Si O O O Si O Si O O O Si Si Si Si O O O O O O O O O O O Si Si O O Si O O Si O O O O O O O Hf Hf O O Hf O O O Hf O O Hf O Hf O O Hf O Hf O O Hf Hf O O Hf O O Hf O O O O Hf Hf Hf O O O O O Hf O Hf O O O O O O O O Hf Hf O O O Hf Hf Hf O O O O O O Hf Hf O O O O Ga O O O Po Ga O O Po O O O O Po Ga Ga O O Po", "tags": "0001010000110101000111100111100111110110010100100001100100011101111000111121211111212121212121111122121121212222111221222221121112212212122212221111111111111111111111", "positions_angstrom": [[9.522, 5.212, 6.364], [1.116, 10.161, 7.574], [8.882, 2.516, 6.357], [1.55, 9.926, 11.67], [2.77, 6.05, 5.532], [8.176, 3.081, 12.272], [8.828, 3.955, 5.58], [6.67, 3.954, 8.93], [2.35, 8.626, 5.649], [1.227, 9.735, 5.985], [0.474, 7.552, 12.37], [8.391, 8.077, 12.513], [7.623, 1.512, 6.09], [4.557, 8.351, 9.944], [9.323, 7.994, 6.304], [3.387, 4.432, 9.103], [2.025, 3.406, 5.269], [4.542, 7.228, 8.815], [2.175, 1.933, 7.32], [2.726, 0.415, 11.079], [8.588, 1.299, 10.344], [0.783, 1.873, 9.475], [2.378, 1.93, 11.528], [5.944, 7.46, 7.996], [6.15, 8.318, 6.616], [4.114, 10.326, 11.637], [9.471, 7.066, 11.922], [10.278, 8.071, 9.353], [2.803, 0.319, 9.457], [8.635, 5.38, 7.732], [1.447, 2.0, 5.862], [7.369, 9.514, 10.639], [6.181, 2.124, 10.857], [7.224, 9.238, 12.359], [9.287, 4.097, 11.66], [1.35, 2.87, 10.656], [1.71, 0.561, 5.142], [4.267, 3.118, 9.407], [5.766, 8.456, 12.312], [3.375, 7.465, 6.1], [9.518, 6.581, 5.521], [7.601, 1.742, 11.552], [7.717, 8.217, 6.196], [4.247, 5.767, 9.473], [3.365, 7.484, 7.725], [2.111, 4.739, 6.245], [1.609, 8.287, 11.491], [8.258, 4.146, 8.707], [6.875, 0.624, 7.256], [3.033, 4.495, 7.541], [9.944, 7.774, 7.81], [7.083, 9.399, 14.143], [0.234, 3.368, 11.709], [5.924, 9.937, 6.708], [8.842, 2.826, 7.955], [9.867, 9.591, 9.732], [4.935, 7.755, 5.645], [0.576, 4.932, 6.744], [10.242, 9.147, 5.615], [1.32, 7.936, 9.91], [8.424, 10.308, 9.701], [5.795, 2.659, 9.371], [5.98, 1.523, 8.249], [9.416, 7.07, 10.294], [4.432, 8.726, 11.498], [8.978, 4.337, 10.108], [7.545, 0.498, 12.604], [1.67, 0.915, 8.472], [10.326, 1.927, 5.985], [8.086, 10.448, 8.101], [2.064, 4.191, 10.023], [3.104, 7.889, 12.001], [2.158, 5.759, 15.918], [5.004, 6.5, 15.056], [1.312, 5.007, 23.846], [9.943, 8.985, 16.555], [8.317, 6.452, 22.316], [8.297, 1.48, 20.196], [9.949, 9.697, 14.575], [10.256, 7.999, 19.755], [10.225, 6.412, 18.401], [1.348, 1.508, 20.123], [6.56, 2.616, 21.84], [10.092, 2.651, 19.732], [1.305, 2.563, 23.783], [3.609, 3.698, 14.525], [3.061, 3.859, 23.422], [1.506, 6.715, 20.119], [6.562, 3.866, 23.426], [6.948, 9.67, 18.968], [4.815, 10.257, 23.842], [2.892, 2.848, 19.729], [10.059, 7.859, 21.825], [2.959, 8.321, 19.726], [9.303, 1.853, 17.931], [1.271, 9.202, 20.033], [9.745, 2.976, 16.366], [5.089, 10.591, 18.599], [6.565, 10.586, 22.029], [8.318, 10.264, 23.84], [8.292, 5.656, 18.081], [3.065, 5.33, 22.03], [4.736, 3.878, 19.921], [6.445, 7.945, 19.783], [10.062, 10.585, 22.019], [2.853, 4.637, 18.412], [3.06, 2.609, 21.834], [4.786, 9.182, 20.023], [4.815, 1.2, 22.32], [10.065, 9.113, 23.408], [1.313, 1.197, 22.308], [10.054, 2.613, 21.828], [8.657, 7.436, 16.575], [6.626, 4.512, 18.516], [0.627, 3.844, 17.583], [8.313, 2.571, 23.792], [4.815, 6.448, 22.319], [8.274, 7.029, 20.064], [3.066, 9.111, 23.412], [6.575, 7.864, 21.834], [3.068, 7.857, 21.83], [3.067, 10.582, 22.022], [4.809, 5.009, 23.85], [8.534, 4.506, 16.473], [1.25, 8.278, 16.758], [1.314, 7.816, 23.778], [4.748, 1.437, 20.123], [2.521, 3.817, 16.415], [4.805, 5.394, 18.585], [8.325, 7.82, 23.791], [6.564, 5.337, 22.037], [2.984, 2.115, 17.674], [8.313, 1.204, 22.314], [1.314, 6.443, 22.312], [6.599, 2.876, 19.682], [4.808, 2.566, 23.796], [9.558, 9.446, 18.488], [4.82, 7.817, 23.789], [8.314, 5.014, 23.847], [10.064, 5.33, 22.026], [3.546, 7.172, 17.966], [6.57, 9.114, 23.418], [10.06, 3.86, 23.418], [1.316, 10.257, 23.833], [2.684, 10.676, 15.261], [0.492, 0.535, 16.518], [4.834, 6.652, 20.194], [8.302, 0.213, 14.636], [9.248, 5.526, 12.419], [1.169, 3.97, 20.175], [9.148, 1.807, 14.795], [2.995, 7.54, 16.074], [1.115, 5.28, 18.891], [5.2, 9.513, 16.767], [6.513, 1.578, 18.158], [0.924, 0.866, 14.472], [8.801, 4.16, 19.502], [6.419, 6.914, 17.971], [4.662, 4.333, 16.753], [1.09, 2.84, 15.273], [6.675, 8.314, 16.034], [8.18, 0.411, 18.325], [2.283, 0.479, 17.093], [7.999, 10.102, 16.449], [3.128, 9.934, 18.286], [5.35, 4.533, 14.905]]}, "run_times": ["melt and quench of 2 cells with the learned potential PET-MAD, 64 runs (166 atoms): 2,006 to 6,921 s each on 4 vCPUs (AMD EPYC, Intel Xeon).", "r²SCAN relaxation, 128 runs (166 atoms): 451 to 1,874 s each on 16 vCPUs (AMD EPYC, Intel Xeon).", "HSE06 single point, 4 runs (166 atoms): 658 to 1,834 s each on 16 vCPUs (AMD EPYC, Intel Xeon)."]}